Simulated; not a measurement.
{"formula": "ZrZnInGa", "space_group": "Pmmm", "property": "electric field gradients and quadrupole couplings", "method": {"name": "r²SCAN", "program": "dft", "known_error": "In our tests on 74 crystals, 83 quadrupole couplings of various elements lay typically 10% from the measured ones, and within 25% four times in five, though small ones can be far off."}, "notes": ["The gradients are for atoms at rest. Vzz is the tensor's principal value of largest size. A coupling is the size of eQVzz/h, for the isotope's tabulated quadrupole moment Q (Stone, IAEA, INDC(NDS)-0833, 2021).", "Spin–orbit coupling is left out, which can move the gradients at and beside In. In our tests it moved some heavy elements' by next to nothing, and Bi's in Bi₂Se₃ by over half."], "caution": "Some of these results are doubtful; see the notes after them.", "structure": {"cell": {"a": 4.099, "b": 4.158, "c": 4.287}, "sites": [["Zr", "1a", 0, 0, 0], ["Zn", "1d", 0.5, 0, 0.5], ["In", "1g", 0, 0.5, 0.5], ["Ga", "1f", 0.5, 0.5, 0]], "relaxed_in": "r²SCAN", "starting_structure": "a calculated one from the Alexandria database"}, "values": {"sites": {"Zr": {"Vzz_1e21_V_per_m2": -1.64, "asymmetry": 0.26, "isotope": "91Zr", "quadrupole_coupling_size_MHz": 6.97, "highest_NQR_line_MHz": 2.06}, "Zn": {"Vzz_1e21_V_per_m2": 4.85, "asymmetry": 0.28, "isotope": "67Zn", "quadrupole_coupling_size_MHz": 14.3, "highest_NQR_line_MHz": 4.23}, "In": {"Vzz_1e21_V_per_m2": 13.6, "asymmetry": 0.39, "isotope": "115In", "quadrupole_coupling_size_MHz": 254, "highest_NQR_line_MHz": 41.9}, "Ga": {"Vzz_1e21_V_per_m2": 9.26, "asymmetry": 0.16, "Vzz_axis": "along c", "isotope": "69Ga", "quadrupole_coupling_size_MHz": 38.3, "highest_NQR_line_MHz": 19.2}}}, "ground_state": {"method": "r²SCAN", "program": "dft", "energy_above_hull_meV_per_atom": 38, "magnetic_order": "none"}, "notes_on_the_results": {"notes": ["By Löwdin's projections, Ga's p orbital along the axis of Vzz holds 0.70 electrons, and the two across it 0.89 each on average. These counts move charge from anions to cations, so they compare only between sites with like neighbours, and to about 0.03 electron. In our tests an imbalance of under 0.2 electron followed the gradient poorly.", "At Zr, Zn and In, a coarser mesh of k-points may change the gradient by up to a quarter, or by 0.04 × 10²¹ V/m² where it is small."]}, "run_times": {"this_property": ["r²SCAN single point with electric field gradients, 2 runs (4 atoms): 14 s (5,400 k-points) and 26 s (13,680 k-points) on 16 vCPUs (AMD EPYC).", "r²SCAN single point (4 atoms, 2,904 k-points): 53 s on 4 vCPUs (Intel Xeon).", "Together these used 14 vCPU-minutes."]}}